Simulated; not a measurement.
{"formula": "Ca3WO6", "space_group": "P2_1/c", "property": "point defect", "of": {"defect": "La on Ca's site", "site": ["Ca", "4e", 0.2265, 0.0586, 0.7431]}, "method": {"name": "r²SCAN supercell at one k-point, searched from several starting structures in PBEsol, corrected for its size, and set against HSE06's band edges, with the energies of the states that are stable or nearly so from a larger supercell of 200 atoms", "program": "VASP 6.6.1, with our DFT code for the band edges and the permittivity, and pydefect 0.10.1 for the correction", "known_error": "Twenty donors' levels were 0.15 eV from measured ones on average, but the seven deeper than 0.1 eV were 0.4 off and the worst 1.4; formation energies were 0.5 eV off for Schottky and Frenkel pairs, nearly all in halides, and a like calculation of neutral oxygen vacancies was 0.8 eV off; those tests had no larger supercell."}, "notes": ["Only the nearest neighbours are listed, so longer bonds may be left out. An element's sites are numbered in the order in which the structure lists them. In such a compound of W, HSE06's gap may be too wide as well as too narrow, and the levels' depths err with it. The edges' error also passes into the formation energies of charged states, and of those with a shallow or localised carrier.", "The remaining notes are on the crystal's structure and ground state.", "A real form can lie above another if it is made at high pressure or temperature. DFT can also misrank two forms, as r²SCAN puts rutile above anatase, and hcp Co above bcc.", "In a wide-gap oxide of Ti, V, Nb, Ta, Mo or W, the gap in r²SCAN is typically 0 to 15% below the measured edge of absorption, by our tests."], "caution": "Some of these results are doubtful; see the notes after them.", "structure": {"cell": {"a": 5.527, "b": 5.814, "c": 9.693, "beta": 124.47}, "sites": [["Ca", "2a", 0, 0, 0], ["Ca", "4e", 0.2265, 0.0586, 0.7431], ["W", "2d", 0.5, 0, 0.5], ["O", "4e", 0.1658, 0.1755, 0.4496], ["O", "4e", 0.2609, 0.7251, 0.4279], ["O", "4e", 0.3912, 0.0545, 0.2753]], "relaxed_in": "r²SCAN", "starting_structure": "a measured one from the Crystallography Open Database"}, "values": {"host_band_gap_eV": 4.68, "stable_charges": [1, 0], "further_charges_may_be_stable": true, "transition_levels": [{"charges": "+1/0", "above_valence_band_eV": 3.94, "below_conduction_band_eV": 0.74, "kind": "electron localised at the defect"}], "formation_energy_with_fermi_level_at_valence_band_top_eV": {"+1": -3.65, "0": 0.29}, "formation_energy_with_fermi_level_in_mid_gap_eV": -1.31, "growth_for_these_energies": {"favours_the_defect": "most", "chemical_potentials_from_elements_at_0_K_eV": {"La": -3.82, "Ca": -2.92}, "in_equilibrium_with": ["elemental W", "solid La₆WO₁₂ from the Materials Project"]}, "unpaired_electrons": {"+1": 0, "0": 1}, "capture_of_a_carrier": {"charge_before": 0, "captures": "hole", "zero_phonon_line_eV": 3.94, "relaxation_energy_eV": 0.88, "mean_phonon_energy_meV": 80, "huang_rhys_factor": 11.0, "classical_barrier_to_nonradiative_capture_eV": 2.64, "emission_peak_if_radiative_eV": 3.06, "emission_width_at_300_K_eV": 0.66}}, "ground_state": {"method": "r²SCAN", "program": "our DFT code", "energy_above_hull_meV_per_atom": 8, "magnetic_order": "none"}, "notes_on_the_results": {"notes": ["Charges from +1 to −1 were calculated, in a supercell of 80 atoms whose images lie 11.1 Å apart. There, at one mean-value k-point, away from Γ, VASP relaxed 32 defect structures with PBEsol, and then, with r²SCAN, the best at each charge that the defect held. A relaxation stops, often at its first step in the second functional, once it is predicted to gain under 4 meV more in the first or 8 meV in the second, and that gain is counted. One that runs out of steps may have up to 50 meV left. The size correction (after Kumagai and Oba) uses a static permittivity of 19 to 33 by axis. Each of two sites of Ca had its own search through the charges. The numbers here are for the site Ca2, on which the defect costs least in r²SCAN, to within 0.05 eV, at a charge of 0.", "Aligned by the mean electrostatic potential, HSE06's valence-band top lies 0.73 eV below r²SCAN's, and its conduction-band bottom 0.42 eV above r²SCAN's, whose gap is 3.53 eV with the supercell's settings. These values leave out spin–orbit coupling, which narrows the ground state's gap by 0.07 eV. Unless it is said below, a deep level stays put while those edges move, so its depth changes by that edge's shift.", "With r²SCAN, VASP also relaxed the states that are stable or nearly so in a larger supercell, of 200 atoms whose images lie 14.8 Å apart, and corrected them likewise. That changed their energies by −0.01 eV at +1 and +0.03 eV at 0 with the electron trapped. The results include those changes, while the structures, the relaxation that follows a capture and any other state's energy are the first cell's. Counting from the valence-band top, the first cell alone gave (+1/0) at 3.91 eV.", "At the level (+1/0) the electron is localised on a single W (one with 6 O neighbours). Its energy is taken from the orbital that it fills, in the distorted cell with that orbital empty, since r²SCAN would spread it out, and moves with the conduction-band bottom from r²SCAN to HSE06. It isn't known whether the defect can turn negative, since no starting structure put a second electron into the first one's distortion.", "At a charge of +1, it has 8 O at 2.36 to 2.84 Å, where Ca had 8 O at 2.31 to 2.98 Å. At a charge of 0 the defect has the localised electron. 68% of its orbital is on one W. The W's 6 bonds to O, of 1.89 to 1.96 Å, lengthen by between 0.03 and 0.06 Å.", "At a charge of 0 the defect can capture a hole from the valence-band top, which frees 3.94 eV. The atoms then move, by 2.0 amu^½ Å in mass-weighted distance, and give 0.88 eV to phonons, so the emission peaks at 3.06 eV. Of that relaxation, 0.35 eV is the correction for the cell's size, mostly for the ions' polarisation beyond it. The motion and its forces are only those within the cell. By the forces that set off that motion, the phonons' mean energy is 80 meV, and so the Huang–Rhys factor is 11. That makes the band 0.63 eV wide at half its height in the cold, and 0.66 eV at 300 K. The two states' parabolas cross 2.6 eV up, which is the classical barrier to capture without light. Any error in HSE06's gap passes into these energies. Stiff modes rule the phonons' mean energy, so the Huang–Rhys factor is a lower bound. The hole is taken from its band's edge, though by this method it first traps itself in this crystal, by 0.90 eV, which would lower the zero-phonon line by as much. In our tests in GaN, this method's emission peaks were 0.15 to 0.9 eV too low.", "Where La has a partly filled d or f shell, its levels are less sure, since r²SCAN misplaces such a shell. At a charge of −1 the extra electrons spread widely from each of the search's usual starting structures that settled in PBEsol, whose conduction band lies too low. So four distorted starting structures were relaxed again at a k-point where that band lies 0.12 eV higher. None gave a settled structure with those electrons localised in the gap. A DX centre isn't ruled out.", "The levels on the other site are only for information, and are from r²SCAN's energies in the first supercell, counted from HSE06's valence-band top. On Ca1 it costs 0.81 eV more in mid-gap, and has (+1/0) at 4.04 eV.", "By this method an electron also traps itself in the perfect crystal, by 0.46 eV, so no more than the rest of its depth binds it to the defect.", "O₂ is taken as no richer than at 1000 K and 1 bar, and all else is at 0 K. With the Fermi level less than 3.65 eV above the valence-band top its energy is below zero, so it would form until it had pushed the Fermi level back.", "The remaining notes are on the crystal's structure and ground state.", "The crystal lies 8 meV per atom above another structure of this formula, one from the Materials Project in space group R-3."]}, "run_times": {"this_property": ["Our DFT code, r²SCAN single point (20 atoms, 36 k-points): 11 s on 4 vCPUs (Intel Xeon Platinum 8488C).", "Our DFT code, HSE06 single point with band energies (20 atoms, 24 k-points, bands at 6 k-points): 92 s on 16 vCPUs (Intel Xeon).", "Our DFT code, r²SCAN single point with band energies (20 atoms, 72 k-points, bands at 4 k-points): 17 s on 4 vCPUs (Intel Xeon).", "Our DFT code, r²SCAN DFPT Γ-point phonons, permittivity and Born charges with their ground state (20 atoms, 36 k-points, further k-points of its own for the field's response): 55 s on 16 vCPUs (AMD EPYC).", "pydefect, finite-size charge corrections, 47 runs: 1 to 4 s each on 4 vCPUs, summing to 1.7 min.", "Its runs, timed or not, include those on the perfect crystal, and any on an element, but not those behind its hull of competing phases."]}}